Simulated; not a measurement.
{"formula": "YAgZrS4", "space_group": "Imma", "property": "refractive index and optical absorption", "method": {"name": "r²SCAN by independent particles, moved to HSE06's gap, without excitons, local fields, phonons or spin–orbit coupling", "program": "dft", "known_error": "In our tests on 54 crystals with direct gaps over 1.2 eV, it missed the refractive index measured below the gap by 3% on average, while Abbe numbers were about a quarter too high, and absorption near the edge was often only half the measured."}, "notes": ["The onsets share the error of HSE06's gap. In our tests on nine compounds of Cu with an early transition metal, HSE06 was usually too wide, by 0.3 eV on average, and in two such oxides of Ag it was within 0.25.", "The remaining notes are on the crystal's structure and ground state.", "r²SCAN puts Cu's and Ag's filled d levels too high, so such a compound's gap is typically 0.6 to 1.1 eV too narrow, and can close."], "caution": "Some of these results are doubtful; see the notes after them.", "values": {"refractive_index_at_long_wavelengths": 2.66, "electronic_permittivity": 7.08, "refractive_index_at_589_nm": 2.98, "refractive_index_at_589_nm_by_polarisation": {"along a": 2.98, "along b": 2.97, "along c": 3.0}, "birefringence_at_long_wavelengths": 0.056, "birefringence_at_589_nm": 0.026, "abbe_number": null, "onset_of_direct_absorption_at_1_per_μm_eV": 1.73, "onset_above_band_gap_eV": 0.28, "onset_of_direct_absorption_at_10_per_μm_eV": 2.98, "direct_absorption_at_589_nm_per_μm": 3.5, "efficiency_of_an_ideal_solar_cell_0.5_μm_thick_by_direct_absorption_percent": 23.3}, "structure": {"cell": {"a": 7.612, "b": 7.895, "c": 11.025}, "sites": [["Ag", "4e", 0, 0.25, 0.6283], ["Y", "4a", 0, 0, 0], ["Zr", "4c", 0.25, 0.25, 0.25], ["S", "8h", 0, 0.0256, 0.2485], ["S", "8i", 0.243, 0.25, 0.0181]], "relaxed_in": "r²SCAN", "starting_structure": "a calculated one from the Alexandria database"}, "ground_state": {"method": "r²SCAN", "program": "dft", "energy_above_hull_meV_per_atom": 0, "magnetic_order": "none"}, "notes_on_the_results": {"notes": ["Every transition is moved up by 0.56 eV, which makes the least direct gap 1.45 eV, as in HSE06. That is also its band gap.", "The transition across r²SCAN's least direct gap, at Γ, is forbidden or nearly so: its Kane energy 2|p|²/m is under 0.01 eV. The first transition at that point whose mean Kane energy is 1 eV or more lies 1.40 eV higher.", "Some polarisation reaches 1 per μm at 1.64 eV, and at 1.79 eV all of them do, a spread of 0.14 eV. By axis, it is first reached at 1.79 eV along a, 1.73 eV along b and 1.64 eV along c.", "Up to 8 eV, the mean ε₂, smoothed, has peaks of 12 at 3.4 eV and 7.1 at 6.9 eV.", "Light of 589 nm lies above the direct gap, so the index there is the real part of a complex one, which we haven't tested and which can change fast with the wavelength. The mean index rises by 0.1668 from 656 to 486 nm, for an Abbe number of 11.9, which doesn't count, since the crystal absorbs at or near those wavelengths.", "Sunlight (AM1.5G) offers 30.7 mA/cm² above the band gap of 1.45 eV, of which a film 500 nm thick on a mirror, with no reflection at its front, absorbs 22.1. With only the radiative loss of a perfect absorber with that gap, a film's efficiency would be 23.3%."]}, "run_times": {"this_property": ["HSE06 single point with band energies (14 atoms, 48 k-points, bands at 1 k-point): 34 s on 16 vCPUs (AMD EPYC).", "r²SCAN single point with independent-particle optics, 2 runs (14 atoms, 5×5×5 k-mesh): 23 s (1 k-point for the optics, 41 empty bands) and 10 min (82 empty bands) on 4 vCPUs (AMD EPYC).", "Together these used 51 vCPU-minutes."]}}